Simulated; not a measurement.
{"formula": "K2LiUSe4", "space_group": "P2/m", "property": "orbital make-up of the electronic states", "method": {"name": "r²SCAN+rVV10, with Löwdin's projections of the states", "program": "our DFT code", "known_error": "In our tests on 61 crystals, our DFT code and VASP agreed within 0.05 eV on a centre and 1 point on a share nine times in ten, but another choice of orbitals often changes a share by 10 to 60% of itself, and typically moves a centre by 0.1 eV, or by 0.3 for an early metal's d and 0.7 for a metal's p."}, "notes": ["Our DFT code projects the states on free atoms' orbitals, made orthogonal by Löwdin's method, and our own script averages over energy, so counts and shares are approximate.", "A shell's centre is the mean energy of the middle 80% of its filled states, over all its element's atoms, and its marks are the means around their 10% and 90% points. Its count includes its share of the bonds, so a formally empty shell has one too.", "Energies are from the valence-band top, and states are counted down to −12 eV, or −17 for K 3p, U 6d and Se 4p. A shell may have gaps between its marks, so its centre is a mean and needn't be a level. Weight in a distant band can pull a mark far out, and the centre too.", "In reality the 5f states of U are much changed by spin–orbit coupling and by correlation, which are left out, so their figures are only a rough guide.", "The shares of the highest filled and the lowest empty state are means over any states that are degenerate with them. Those within 0.3 eV can differ, since a flatter band nearby can outweigh that state.", "The rest of the states lies in shells that aren't named, such as most elements' outer s, or in no orbital, as between the atoms. Most metals' empty p shells aren't projected on, so their neighbours' counts and shares take in part of that weight.", "The d shell of U is wide enough to take in part of the neighbours' states, so its weight in the filled states can be too high.", "These states are calculated without spin–orbit coupling, which would split Se 4p.", "The remaining notes are on the crystal's structure and ground state.", "A partly filled 5f shell has several states in r²SCAN, and a calculation can end in one that is up to 0.1 eV per atom above the lowest, with another gap and another ranking of the magnetic orders.", "The ground state's moments on uranium are the spins alone, without the orbital moments that spin–orbit coupling brings. The real moments on uranium, and their order, may be quite different, or they may vanish.", "r²SCAN puts the filled 5f levels of uranium too high and the empty ones too low, so the real gap may be much wider than r²SCAN's.", "With spin–orbit coupling a gap in r²SCAN+rVV10 is usually too narrow, so it needn't be nearer the real one than the gap without.", "r²SCAN+rVV10 can choose the wrong magnetic order, or give one to a crystal that really has none."], "structure": {"cell": {"a": 6.97, "b": 4.239, "c": 7.824, "beta": 107.5}, "sites": [["K", "1a", 0, 0, 0], ["K", "1e", 0.5, 0.5, 0], ["Li", "1f", 0, 0.5, 0.5], ["U", "1g", 0.5, 0, 0.5], ["Se", "2m", 0.2519, 0, 0.701], ["Se", "2n", 0.2702, 0.5, 0.3]], "relaxed_in": "r²SCAN+rVV10", "starting_structure": "a calculated one from the Alexandria database"}, "values": {"filled_shells": {"K 3p": {"electrons_per_atom": 6.0, "centre_eV": -13.24, "lower_mark_eV": -13.6, "upper_mark_eV": -12.7}, "U 6d": {"electrons_per_atom": 2.6, "centre_eV": null, "lower_mark_eV": null, "upper_mark_eV": -1.2}, "U 5f": {"electrons_per_atom": 2.8, "centre_eV": -0.63, "lower_mark_eV": -1.6, "upper_mark_eV": -0.1}, "Se 4p": {"electrons_per_atom": 4.7, "centre_eV": -1.47, "lower_mark_eV": -2.7, "upper_mark_eV": -0.3}}, "shares_within_0.3_eV_of_the_valence_band_top_percent": {"Se 4p": 59, "U 5f": 39, "U 6d": 1, "the rest": 2}, "shares_within_0.3_eV_of_the_conduction_band_bottom_percent": {"U 5f": 83, "Se 4p": 12, "U 6d": 2, "the rest": 3}, "shares_of_the_highest_filled_state_percent": {"Se 4p": 85, "U 5f": 11, "U 6d": 1, "the rest": 3}, "shares_of_the_lowest_empty_state_percent": {"U 5f": 82, "U 6d": 8, "Se 4p": 8, "the rest": 3}}, "ground_state": {"method": "r²SCAN+rVV10", "program": "our DFT code", "energy_above_hull_meV_per_atom": 25, "magnetic_order": "antiferromagnetic"}, "notes_on_the_results": {"notes": ["Part of U 6d lies far down, among the s bands, which pull its lower mark down to −11.7 eV, and can pull its centre too, which comes out at −3.57 eV, so neither is given as a value.", "The highest energy at which K 3p holds most of the states is −12.83 eV, and the next band begins 0.40 eV above that."]}, "run_times": {"this_property": ["Our DFT code, r²SCAN+rVV10 single point with density of states (16 atoms, 80 k-points, 504-point k-mesh for the density of states, spin-polarised): 70 s on 16 vCPUs (AMD EPYC)."]}}